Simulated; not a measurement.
{"formula": "MnCoSi", "space_group": "P6_3/mmc", "property": "altermagnetism and spin splitting", "method": {"name": "r²SCAN", "program": "dft", "known_error": "Its classing of a given order agreed with a second analysis for all 137 antiferromagnets in our tests, so it is as sure as the calculated order and structure."}, "notes": ["The remaining notes are on the crystal's structure and ground state.", "r²SCAN puts the magnetic metals Cr, Fe and Co too low in energy beside many of their compounds, so one that has been made can seem unstable, most of all where that element is among its competing phases.", "r²SCAN can give a metal moments that are too large, or that the real one lacks, and can choose the wrong order.", "r²SCAN's large moments on Mn made several metals' volumes over 5% too large in our tests."], "structure": {"cell": {"a": 3.933, "c": 5.196}, "sites": [["Mn", "2a", 0, 0, 0], ["Co", "2c", "1/3", "2/3", 0.25], ["Si", "2d", "1/3", "2/3", 0.75]], "relaxed_in": "r²SCAN", "starting_structure": "a calculated one from the Open Quantum Materials Database"}, "values": {"is_altermagnet": false, "largest_spin_moment_within_a_sphere_μB": 3.28}, "measured": ["Measured on MnCoSi (TiNiSi type, Pnma): ordered moment 3 μB (for Mn, approximate).", "Measured on MnCoSi (Pnma): ordered moment 2.6 μB (for Mn, 4.2 K, neutron diffraction)."], "ground_state": {"method": "r²SCAN", "program": "dft", "energy_above_hull_meV_per_atom": 90, "magnetic_order": "antiferromagnetic"}, "notes_on_the_results": {"notes": ["In the calculated order, spins are opposed in half of the Mn–Mn pairs at 2.60 Å and in none of the Co–Mn pairs at 2.62 Å. The real crystal's pattern can be another.", "It isn't an altermagnet, since a translation takes one spin's atoms to the other's, which makes the two spins' bands the same at every k-point. Of the orders that were searched, the best altermagnet lies 41 meV per magnetic atom higher. That compares the best order of each sort on the structure and k-points of the search's rougher runs, and so leaves out what each gains by relaxing.", "The remaining notes are on the crystal's structure and ground state.", "The crystal lies 90 meV per atom above another structure of this formula, a measured one (COD 1009071) in space group Pnma."]}}